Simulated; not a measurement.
{"formula": "Nb3Ru5", "space_group": "Cmmm", "property": "Mössbauer parameters", "of": {"nucleus": "99Ru"}, "method": {"name": "r²SCAN", "program": "dft", "known_error": "In our tests its isomer shifts missed 11 measured ones by 0.06 mm/s on average, of a range of 1.9."}, "notes": ["The parameters are for atoms at rest. Velocities are for the γ ray of 89.4 keV. The coupling is eQVzz, for the excited level's tabulated quadrupole moment Q of +231 mb (Stone, IAEA, INDC(NDS)-0833, 2021). A site's number counts its element's sites in the structure's order.", "The isomer shift is against Ru metal, from the density at the nucleus by a straight line that is fitted to the measured shifts of 11 sites. Four of those are complex ions, which we calculated in salts of our own choice. We haven't compared this nucleus's calculated couplings with measured ones."], "caution": "The crystal's structure or ground state is in some doubt; see the notes after the results.", "values": {"sites": {"Ru1": {"isomer_shift_mm_per_s": -0.03, "quadrupole_coupling_mm_per_s": 0.32, "Vzz_1e21_V_per_m2": 4.1, "asymmetry": 0.06, "Vzz_axis": "along c"}, "Ru2": {"isomer_shift_mm_per_s": 0.02, "quadrupole_coupling_mm_per_s": 0.52, "Vzz_1e21_V_per_m2": 6.77, "asymmetry": 0.8, "Vzz_axis": "at 33° to its shortest bond (to Nb)"}, "Ru3": {"isomer_shift_mm_per_s": -0.04, "quadrupole_coupling_mm_per_s": -0.14, "Vzz_1e21_V_per_m2": -1.75, "asymmetry": 0.56, "Vzz_axis": "along c"}}, "mean_isomer_shift_mm_per_s": -0.01}, "structure": {"cell": {"a": 7.008, "b": 8.308, "c": 4.178}, "sites": [["Nb", "2a", 0, 0, 0], ["Nb", "4j", 0, 0.2895, 0.5], ["Ru", "2b", 0.5, 0, 0], ["Ru", "4e", 0.25, 0.25, 0], ["Ru", "4h", 0.2172, 0, 0.5]], "relaxed_in": "r²SCAN", "starting_structure": "a calculated one from the Open Quantum Materials Database"}, "ground_state": {"method": "r²SCAN", "program": "dft", "energy_above_hull_meV_per_atom": 32, "magnetic_order": "none"}, "notes_on_the_results": {"notes": ["By Löwdin's projections, Ru1's d orbitals hold 7.25 electrons, and dxy + dx²−y² − (dxz + dyz)/2 − dz² is +0.02, with z along the axis of Vzz; Ru2's d orbitals hold 7.31 electrons, and dxy + dx²−y² − (dxz + dyz)/2 − dz² is −0.04, with z along the axis of Vzz; Ru3's d orbitals hold 7.31 electrons, and dxy + dx²−y² − (dxz + dyz)/2 − dz² is −0.03, with z along the axis of Vzz. These counts move charge from anions to cations, so they compare only between sites with like neighbours, and to about 0.03 electron. A positive imbalance makes Vzz more positive, but uneven p orbitals, which aren't counted, often outweigh it.", "The remaining notes are on the crystal's structure and ground state.", "The crystal lies 32 meV per atom above another structure of this formula, one from our own calculations in space group Pbam."]}, "run_times": {"this_property": ["r²SCAN single point with electric field gradients, 2 runs (8 atoms): 6 s (1,584 k-points) and 11 s (3,240 k-points) on 16 vCPUs (AMD EPYC).", "r²SCAN single point (8 atoms, 720 k-points): 22 s on 4 vCPUs (AMD EPYC).", "Together these used 6.0 vCPU-minutes."]}}